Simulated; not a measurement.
{"formula": "Li2NiP2S6", "space_group": "P312", "property": "electric field gradients and quadrupole couplings", "method": {"name": "r²SCAN", "program": "our DFT code", "known_error": "In our tests on 74 crystals, none a known magnet or with a U, 83 quadrupole couplings lay typically 10% from the measured ones, but small ones can be far off, and in four salts with nearly degenerate d orbitals Fe's Mössbauer splittings were mostly 1.6 to 3 times too large."}, "notes": ["The gradients are for atoms at rest. Vzz is the tensor's principal value of largest size. A coupling is the size of eQVzz/h, for the isotope's tabulated quadrupole moment Q (Stone, IAEA, INDC(NDS)-0833, 2021). A site's number counts its element's sites in the structure's order.", "The gradient at Ni is less sure than the known error says. In our repeats of gradients over 0.3 × 10²¹ V/m² that passed our other checks, our DFT code's and VASP's sizes differed by over a quarter at 17 of 48 sites of Ni and 12 of 44 of Ir, against 4% of all others.", "The gradients are those of the magnetic state, whose order, uneven filling of the orbitals or slight distortion can give a site a gradient or an asymmetry that the structure's symmetry forbids. Where it makes a site's atoms differ, the largest is given. An NQR line leaves out the hyperfine field of that order, which would split it.", "The remaining notes are on the crystal's structure and ground state.", "r²SCAN can choose the wrong magnetic order, or give one to a crystal that really has none."], "caution": "The crystal's structure or ground state is in some doubt; see the notes after the results.", "values": {"sites": {"Li1": {"Vzz_1e21_V_per_m2": 0.0}, "Li2": {"Vzz_1e21_V_per_m2": -0.034, "asymmetry": 0.0, "Vzz_axis": "along c", "isotope": "7Li", "quadrupole_coupling_size_MHz": 0.033, "highest_NQR_line_MHz": 0.016}, "Ni": {"Vzz_1e21_V_per_m2": 0.69, "asymmetry": 0.0, "isotope": "61Ni", "quadrupole_coupling_size_MHz": 2.69, "highest_NQR_line_MHz": 1.35}, "P": {"Vzz_1e21_V_per_m2": -0.87, "asymmetry": 0.0}, "S": {"Vzz_1e21_V_per_m2": 18.7, "asymmetry": 0.31, "isotope": "33S", "quadrupole_coupling_size_MHz": 31.3, "highest_NQR_line_MHz": 15.9}}}, "structure": {"cell": {"a": 5.959, "c": 6.72}, "sites": [["Li", "1a", 0, 0, 0], ["Li", "1d", "1/3", "2/3", 0.5], ["Ni", "1b", 0, 0, 0.5], ["P", "2i", "2/3", "1/3", 0.3359], ["S", "6l", 0.3269, 0.0089, 0.2671]], "relaxed_in": "r²SCAN", "starting_structure": "a calculated one from the Alexandria database"}, "ground_state": {"method": "r²SCAN", "program": "our DFT code", "energy_above_hull_meV_per_atom": 7, "magnetic_order": "antiferromagnetic"}, "notes_on_the_results": {"notes": ["At Li1, Vzz is under 0.005 in size, and is counted as zero.", "The remaining notes are on the crystal's structure and ground state.", "Without a U, the gap in r²SCAN of a compound with moments on an open d shell can be several times too narrow."]}, "run_times": {"this_property": ["Our DFT code, r²SCAN single point with electric field gradients (22 atoms, 147 k-points, spin-polarised): 16 s on 16 vCPUs (Intel Xeon)."]}}